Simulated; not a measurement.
{"formula": "Ni3(AsO4)2", "space_group": "P2_1/c", "property": "relaxed structure and formation energy", "method": {"name": "r²SCAN+U (U = 2.4 eV on Ni)", "program": "dft", "known_error": "On oxides and halides with a U in our tests, it missed measured formation enthalpies by 0.03 eV per atom and volumes by 1% on average. Its competing phases and elements may have used any of our builds. Put on one zero, their energies agreed within 0.13 meV per atom in nine of ten, but about one magnetic run in fifty ended in another state."}, "notes": ["A learned potential took the relaxation's first steps, and DFT finished it. No distortion of lower symmetry was looked for, except any that an order of spins or orbitals brings, so the crystal may be unstable against one.", "The hull is built from a list of measured and predicted phases of these elements, in the same method. Most of those were relaxed by a learned potential and then loosely by DFT, which in a few left the potential's cell as it was.", "The energies of the metals with a U, and of O₂, F₂ and Cl₂, each have a shift that is fitted to measured formation enthalpies.", "A label such as Ni1 counts that element's sites, in the structure's order.", "The formation energy is relative to Ni's fitted energy, black As (not its usual form) and O₂'s fitted energy.", "In our tests on oxides of divalent Mn or Ni, the gap in r²SCAN with a U was mostly too narrow, by up to 1.8 eV.", "r²SCAN+U can choose the wrong magnetic order, or give one to a crystal that really has none."], "structure": {"cell": {"a": 5.776, "b": 9.574, "c": 10.203, "beta": 92.88}, "sites": [["Ni", "4e", 0.1162, 0.1348, 0.4657], ["Ni", "4e", 0.358, 0.1364, 0.216], ["Ni", "4e", 0.3614, 0.6228, 0.5578], ["As", "4e", 0.1254, 0.0561, 0.7953], ["As", "4e", 0.3663, 0.6565, 0.8812], ["O", "4e", 0.1139, 0.0044, 0.1325], ["O", "4e", 0.1179, 0.0072, 0.6356], ["O", "4e", 0.1327, 0.2329, 0.8057], ["O", "4e", 0.1553, 0.7326, 0.965], ["O", "4e", 0.368, 0.019, 0.3815], ["O", "4e", 0.3727, 0.5111, 0.3771], ["O", "4e", 0.3839, 0.7251, 0.729], ["O", "4e", 0.3969, 0.2444, 0.5468]], "relaxed_in": "r²SCAN+U (U = 2.4 eV on Ni)", "before_relaxation": {"source": "a measured one from the Crystallography Open Database", "space_group": "P2_1/c", "cell": {"a": 5.764, "b": 9.559, "c": 10.194, "beta": 92.95}, "sites": [["Ni", "4e", 0.1162, 0.1351, 0.4662], ["Ni", "4e", 0.3578, 0.1369, 0.2162], ["Ni", "4e", 0.3598, 0.6228, 0.5578], ["As", "4e", 0.1262, 0.0555, 0.7957], ["As", "4e", 0.3661, 0.6564, 0.8812], ["O", "4e", 0.1127, 0.005, 0.133], ["O", "4e", 0.1191, 0.0075, 0.6362], ["O", "4e", 0.1328, 0.2317, 0.8067], ["O", "4e", 0.1556, 0.7334, 0.9649], ["O", "4e", 0.3666, 0.0183, 0.3813], ["O", "4e", 0.3745, 0.5102, 0.3771], ["O", "4e", 0.3834, 0.7253, 0.7291], ["O", "4e", 0.3972, 0.2437, 0.5474]]}}, "values": {"formation_energy_eV_per_atom": -1.412, "energy_above_hull_meV_per_atom": 0, "band_gap_eV": 3.23, "gap_is_direct": true, "least_direct_gap_eV": 3.23, "density_g_per_cm3": 5.35, "volume_Å3_per_atom": 10.84, "magnetic_order": "antiferromagnetic", "kind_of_order_is_decided_in_this_method": true, "net_moment_μB_per_formula_unit": 0.0, "dimensions_of_bonding": 3, "is_polar": false, "nearest_neighbours_Å": {"As–O": 1.68, "Ni–O": 1.99}, "neighbours": {"Ni1, Ni2 and Ni3": "6 O at 1.99 to 2.22 Å [NiO₆ octahedron, uneven bonds, angles 76 to 104°]", "As1 and As2": "4 O at 1.68 to 1.74 Å [AsO₄ tetrahedron, angles 97 to 119°]", "O1, O2, O3, O4, O5 and O7": "1 As at 1.68 to 1.70 Å and 2 Ni at 1.99 to 2.15 Å", "O6 and O8": "1 As at 1.74 Å and 3 Ni at 2.07 to 2.22 Å"}, "shortest_distances_of_other_pairs_Å": {"Ni–Ni": 2.96}, "lowest_mixture_of_other_formulas": [{"formula": "Ni17O4(AsO6)2(AsO4)4", "space_group": "P2_1/c", "share_of_atoms": 0.604, "formation_energy_eV_per_atom": -1.373, "structure_is_from": "the Materials Project"}, {"formula": "NiAs2O6", "space_group": "P-31m", "share_of_atoms": 0.396, "formation_energy_eV_per_atom": -1.414, "structure_is_from": "the Materials Project"}], "energy_above_that_mixture_meV_per_atom": -23}, "measured": ["Measured at an unlisted temperature: a = 5.764 Å, b = 9.559 Å, c = 10.194 Å and β = 92.95° (Barbier and Frampton, Acta Crystallographica B, 1991; COD 9007684). The relaxed volume is 0.5% larger. In the measured cell, the relaxed fractional coordinates put every atom within 0.02 Å of its measured place.", "Measured: density 5.37 g/cm³ (monoclinic).", "Measured: density 5.388 g/cm³ (xanthiosite, X-ray density).", "Measured: density 5.37 g/cm³ (xanthiosite, measured specific gravity).", "Measured on Ni3(AsO4)2 (phase not stated): formation enthalpy -1849.3 kJ/mol (298.15 K).", "Measured: volume 10.79 Å³/atom (diffraction)."], "notes_on_the_results": {"notes": ["Through its 6 O, Ni1 shares edges with 2 Ni, and corners with 3 Ni (Ni–O–Ni 120 to 128°) and 6 As. Through its 6 O, Ni2 shares edges with 3 Ni and 1 As, and corners with 2 Ni (Ni–O–Ni 120 to 125°) and 4 As. Through its 6 O, Ni3 shares edges with 3 Ni and 1 As, and corners with 3 Ni (Ni–O–Ni 125 to 128°) and 4 As. Through its 4 O, As1 shares corners with 9 Ni. Through its 4 O, As2 shares edges with 2 Ni, and corners with 5 Ni.", "Another structure of this formula, a measured one (COD 9007685) in space group Cmce, lies 2 meV per atom below the crystal, which counts as a tie, and its volume is about 3% smaller.", "Occupations of the d shells' natural orbitals, out of 1 for each spin, with U = 2.4 eV on Ni: Ni1, majority 1.00 × 3, 0.99 × 2 and minority 1.00 × 3, 0.13, 0.12; Ni2, majority 1.00 × 3, 0.99 × 2 and minority 1.00 × 2, 0.99, 0.15, 0.12; Ni3, majority 1.00 × 3, 0.99 × 2 and minority 1.00 × 3, 0.14, 0.13.", "The band gap is direct, at Γ. The valence bands are as high at the zone-boundary point k = (0, 0.5, 0), to within 0.01 eV. Here k is in the reciprocal axes of the conventional cell."]}, "run_times": {"relaxation_and_ground_state": ["The learned potential PET-OMat, first guess at the structure, which DFT may not use (52 atoms): 9 s on 4 vCPUs (Intel Xeon).", "r²SCAN+U single point, 69 runs (spin-polarised): from 17 s (52 atoms, 16 k-points, light settings) to 2.0 min (52 atoms, 72 k-points) on 16 vCPUs, summing to 36 min.", "r²SCAN+U single point (52 atoms, 16 k-points, light settings): 25 s on 4 vCPUs (AMD EPYC).", "r²SCAN+U relaxation (52 atoms, 16 k-points, spin-polarised, 5 steps): 52 s on 16 vCPUs (AMD EPYC).", "r²SCAN+U single point with band energies, 2 runs (52 atoms, 72 k-points, spin-polarised): 2.6 min (bands at 19 k-points) and 3.6 min (bands at 69 k-points) on 16 vCPUs.", "Together these used 11 vCPU-hours."]}}